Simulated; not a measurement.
{"formula": "YP3O9", "space_group": "Cc", "property": "elastic stiffness", "method": {"name": "r²SCAN, from the stresses under strains of about 1% with the atoms relaxed, at 0 K", "program": "dft", "known_error": "In our tests of r²SCAN on semiconductors and insulators without moments, the bulk modulus was typically 6% from the measured one (167 crystals), and the shear modulus 4%, mostly too high (57)."}, "notes": ["The constants are the independent ones, in Voigt's notation, with x along a and y in the plane of a and b.", "The first three moduli are a polycrystal's, as Hill's means of Reuss's and Voigt's bounds, and they give the sound speeds and the Debye temperature. The hydrostatic bulk modulus is a single crystal's, in the limit of zero pressure. The minimum conductivity is Cahill's estimate of what vibrations alone would carry in the same solid fully disordered, at high temperature, and isn't the crystal's.", "An elastically stable crystal can still have unstable vibrations.", "The remaining notes are on the crystal's structure and ground state.", "A real form can lie above another if it is made at high pressure or temperature. DFT can also misrank two forms, as r²SCAN puts rutile above anatase, and hcp Co above bcc.", "The gap in r²SCAN is typically 20 to 30% too narrow, by our tests."], "structure": {"cell": {"a": 14.229, "b": 6.743, "c": 10.078, "beta": 127.59}, "sites": [["Y", "4a", 0, 0.2332, 0], ["P", "4a", 0.152, 0.4114, 0.8349], ["P", "4a", 0.2573, 0.0822, 0.7735], ["P", "4a", 0.3469, 0.3949, 0.6623], ["O", "4a", 0.068, 0.3181, 0.8579], ["O", "4a", 0.1026, 0.4898, 0.1725], ["O", "4a", 0.1363, 0.013, 0.6322], ["O", "4a", 0.2288, 0.4285, 0.4777], ["O", "4a", 0.2505, 0.2529, 0.8774], ["O", "4a", 0.3175, 0.1855, 0.7002], ["O", "4a", 0.3438, 0.0665, 0.3966], ["O", "4a", 0.3603, 0.4527, 0.2798], ["O", "4a", 0.4487, 0.3689, 0.6582]], "relaxed_in": "r²SCAN", "starting_structure": "a calculated one from the Materials Project"}, "values": {"bulk_modulus_GPa": 35.3, "shear_modulus_GPa": 27.3, "young_modulus_GPa": 65.2, "poisson_ratio": 0.19, "elastically_stable": true, "elastic_constants_GPa": {"C11": 100, "C12": 20.1, "C13": 13.3, "C22": 66.9, "C23": 23.9, "C33": 52.0, "C44": 31.4, "C55": 25.9, "C66": 35.6, "C15": -17.7, "C25": -2.3, "C35": -2.9, "C46": 9.7}, "density_g_per_cm3": 2.82, "hydrostatic_bulk_modulus_GPa": 33.6, "bulk_modulus_bounds_GPa": [33.6, 37.1], "shear_modulus_bounds_GPa": [25.3, 29.4], "universal_anisotropy_index": 0.91, "bulk_over_shear_modulus": 1.29, "young_moduli_along_x_y_z_GPa": [82.2, 53.8, 43.0], "linear_compressibilities_along_x_y_z_per_TPa": [7.92, 7.82, 14.0], "longitudinal_sound_speed_km_per_s": 5.04, "transverse_sound_speed_km_per_s": 3.11, "mean_sound_speed_km_per_s": 3.43, "debye_temperature_K": 417, "minimum_lattice_thermal_conductivity_W_per_m_K": 1.0}, "ground_state": {"method": "r²SCAN", "program": "dft", "energy_above_hull_meV_per_atom": 12, "magnetic_order": "none"}, "notes_on_the_results": {"notes": ["The remaining notes are on the crystal's structure and ground state.", "The crystal lies 12 meV per atom above another structure of this formula, a measured one (COD 1533452) in space group P2_1/m."]}, "run_times": {"this_property": ["r²SCAN relaxation in a fixed cell for the elastic constants, 8 runs (26 atoms, 48 k-points): from 55 s to 4.8 min (both of those: 7 steps) on 4 vCPUs, summing to 21 min.", "r²SCAN relaxation in a fixed cell for the elastic constants (26 atoms, 48 k-points, 3 steps): 4 s on one H100 GPU.", "Together these used 82 vCPU-minutes and 4 s of an H100."]}}